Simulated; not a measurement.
{"formula": "IrBi4", "space_group": "R-3m", "property": "relaxed structure and formation energy", "method": {"name": "r²SCAN+rVV10", "program": "dft"}, "notes": ["A learned potential took the relaxation's first steps, and DFT finished it. No distortion of lower symmetry was looked for, except any that an order of spins or orbitals brings, so the crystal may be unstable against one.", "The hull is built from a list of measured and predicted phases of these elements, in the same method. Most of those were relaxed by a learned potential and then loosely by DFT, which in a few left the potential's cell as it was.", "In our tests the cohesive energies of 22 transition metals missed by 0.4 eV per atom on average, and a compound carries its elements' errors in proportion.", "Without spin–orbit coupling, which lowers free atoms of Tl, Pb, Bi and Po, the cohesive energy is too high.", "The states at the Fermi level are averaged over about 0.1 eV.", "A label such as Ir1 counts that element's sites, in the structure's order.", "The formation energy is relative to fcc Ir and rhombohedral Bi.", "Our list of phases has no other structure of this formula, so none was compared."], "values": {"formation_energy_eV_per_atom": 0.025, "energy_above_hull_meV_per_atom": 66, "cohesive_energy_eV_per_atom": 3.53, "band_gap_eV": 0.0, "states_at_fermi_level_per_eV_per_atom": 0.23, "unenhanced_sommerfeld_coefficient_mJ_per_K2_per_mol_of_atoms": 0.55, "density_g_per_cm3": 10.74, "volume_Å3_per_atom": 31.79, "magnetic_order": "none", "formation_energy_with_spin_orbit_eV_per_atom": 0.084, "band_gap_with_spin_orbit_eV": 0.0, "states_at_fermi_level_with_spin_orbit_per_eV_per_atom": 0.27, "dimensions_of_bonding": 3, "is_polar": false, "nearest_neighbours_Å": {"Ir–Bi": 2.81}, "neighbours": {"Ir1": "8 Bi (4 at 2.83 and 4 at 2.89 Å) [cube]", "Ir2": "8 Bi (2 at 2.81, 4 at 2.84 and 2 at 2.85 Å)", "Bi1": "2 Ir at 2.84 Å (102° apart) and 3 Bi (2 at 3.36 and 1 at 3.37 Å)", "Bi2": "2 Ir at 2.85 Å (101° apart) and 3 Bi (2 at 3.15 and 1 at 3.37 Å)", "Bi3": "2 Ir at 2.83 and 2.84 Å (105° apart) and 4 Bi at 3.15 to 3.42 Å", "Bi4": "2 Ir at 2.81 and 2.89 Å and 4 Bi at 3.05 to 3.42 Å"}, "lowest_mixture_of_other_formulas": [{"formula": "IrBi3", "space_group": "Im-3", "share_of_atoms": 0.8, "formation_energy_eV_per_atom": -0.052, "structure_is_by_analogy": true}, {"formula": "Bi", "share_of_atoms": 0.2}], "energy_above_that_mixture_meV_per_atom": 66}, "measured": ["Measured at 293 K: a = 26.567 Å and c = 7.016 Å (Isaeva et al., Inorganic Chemistry, 2014; COD 4341380). The relaxed volume is 0.1% larger. In the measured cell, the relaxed fractional coordinates put the farthest atom 0.36 Å from its measured place.", "Measured: volume 31.76 Å³/atom (293 K, diffraction)."], "structure": {"cell": {"a": 26.141, "c": 7.252}, "sites": [["Ir", "9d", 0.5, 0, 0.5], ["Ir", "18f", 0.1686, 0, 0], ["Bi", "18h", 0.0556, 0.9444, 0.8311], ["Bi", "18h", 0.0885, 0.9115, 0.2478], ["Bi", "36i", 0.0469, 0.4594, 0.7785], ["Bi", "36i", 0.0594, 0.2355, 0.6879]], "relaxed_in": "r²SCAN+rVV10", "before_relaxation": {"source": "a measured one from the Crystallography Open Database", "space_group": "R-3m", "cell": {"a": 26.567, "c": 7.016}, "sites": [["Ir", "9d", 0.5, 0, 0.5], ["Ir", "18f", 0.1694, 0, 0], ["Bi", "18h", 0.0619, 0.9381, 0.8008], ["Bi", "18h", 0.0852, 0.9148, 0.2483], ["Bi", "36i", 0.0499, 0.4636, 0.7941], ["Bi", "36i", 0.0606, 0.2401, 0.6837]]}}, "notes_on_the_results": {"notes": ["The values with spin–orbit coupling rest on a further run, with no atom moved. All the others leave it out. In our tests on four compounds of Pb, formation energies lay 0.12 eV per atom below measured enthalpies on average without the coupling, and 0.03 below with it. The coupling's change in the states at the Fermi level is only rough, above all near a band's edge, since its tetrahedra aren't corrected for the bands' curvature.", "The relaxed crystal is itself among the listed phases, one from the Materials Project, and the Materials Project or the COD lists a sample in its space group.", "No moments survive from a start with parallel spins."], "on_the_method": {"known_error": "On compounds with a large volume per atom in our tests, it missed measured formation enthalpies by 0.06 eV per atom and volumes by 1.7% on average. Its competing phases and elements may have used any of our builds. Put on one zero, their energies agreed within 0.13 meV per atom in nine of ten, but about one magnetic run in fifty ended in another state."}}, "run_times": {"relaxation_and_ground_state": ["The learned potential PET-MAD, first guess at the structure, which DFT may not use (45 atoms): 14 s on 4 vCPUs (AMD EPYC).", "r²SCAN+rVV10 single point, 4 runs (45 atoms): from 22 s (7 k-points, spin-polarised) to 41 s (64 k-points) on 16 vCPUs (AMD EPYC), summing to 2.0 min.", "r²SCAN+rVV10 relaxation (45 atoms, 32 k-points, 8 steps): 54 s on 16 vCPUs (AMD EPYC).", "r²SCAN+rVV10 single point with band energies (45 atoms, 54 k-points, bands at 28 k-points): 69 s on 16 vCPUs (AMD EPYC).", "r²SCAN+rVV10 single point with density of states (45 atoms, 16 k-points, 128-point k-mesh for the density of states): 35 s on 16 vCPUs (AMD EPYC).", "r²SCAN+rVV10+SOC single point with density of states (45 atoms, 16 k-points, 128-point k-mesh for the density of states): 4.0 min on 16 vCPUs (AMD EPYC).", "Together these used 2.3 vCPU-hours."]}}